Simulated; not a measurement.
{"formula": "MgPtGe", "space_group": "Pnma", "property": "optical response and colour of a metal", "method": {"name": "r²SCAN", "program": "dft", "known_error": "In our tests on 21 metals, its reflectance near 633 nm missed the measured one by 4 percentage points in the median, but by 19 to 28 in copper, TiN and AuAl₂, and in an earlier test by 38 in VN."}, "notes": ["The spectrum is that of independent particles, without local fields or spin–orbit coupling. The free electrons' damping isn't calculated, but taken as 0.1 eV. The transitions between bands are smeared by 0.1 eV, and their lifetimes, which would smooth peaks and dips, are left out.", "A reflectance is a flat surface's at normal incidence, and the colour is that of its mirror reflection in daylight. They and ε are means over polarisations. The film is free-standing and has that mean ε, and the sunlight is AM1.5G. The sphere is far smaller than the wavelength, and a value for a range is a mean over photon energy.", "The lowest plasmon is taken as the first energy at which ε₁ rises through zero with an ε₂ under 2, or under 5 if that zero is sharp. The strongest peak of energy loss can lie far higher. Over 8 eV ε₁ often grazes zero, so the plasmon can be many eV wide, and another zero could have counted. Its energy hasn't been tested against measurement."], "values": {"unscreened_plasma_energy_of_free_electrons_eV": 5.13, "least_unscreened_plasma_energy_over_polarisations_eV": 4.54, "polarisation_of_plasmon_and_onset": "along c", "lowest_plasmon_eV": 17.43, "interband_onset_eV": null, "reflectance_percent": {"450 nm": 51, "550 nm": 50, "633 nm": 59, "650 nm": 61}, "permittivity_at_633_nm": {"ε1": -6.1, "ε2": 13}, "interband_ε2": {"0.5 eV": 56, "0.75 eV": 55, "1 eV": 37, "1.25 eV": 30, "1.5 eV": 24, "2 eV": 12, "3 eV": 11, "5 eV": 6.4}, "plasmonic_quality_−ε1/ε2_at_633_nm": 0.47, "colour_CIELAB": {"L*": 77, "a*": 5, "b*": 1, "C*": 5}, "sunlight_absorbed_by_an_opaque_piece_percent": 37, "daylight_through_a_10_nm_film_percent": 32, "width_of_hyperbolic_range_eV": 0.0, "absorption_of_a_small_sphere_in_water_um2_per_um3": {"400 to 700 nm": 20, "700 to 1350 nm": 4.6}, "mean_interband_ε2_from_800_to_2500_nm": 40}, "structure": {"cell": {"a": 6.463, "b": 4.034, "c": 7.826}, "sites": [["Mg", "4c", 0.0306, 0.25, 0.1691], ["Pt", "4c", 0.2809, 0.25, 0.8639], ["Ge", "4c", 0.1662, 0.25, 0.5577]], "relaxed_in": "r²SCAN", "starting_structure": "a calculated one from the Alexandria database"}, "ground_state": {"method": "r²SCAN", "program": "dft", "energy_above_hull_meV_per_atom": 0, "magnetic_order": "none"}, "notes_on_the_results": {"notes": ["The free electrons' plasma energy is 5.13 eV (4.5 along a, 5.3 along b and 5.5 along c). The plasmon is given for light polarised along c, where the crystal conducts best. That polarisation's ε₁ first rises through zero at 2.30 eV, but with an ε₂ of 11 that is too damped to count as a plasmon. The lowest zero that is sharp, or has little loss, is the plasmon at 17.43 eV.", "For light polarised along c, the ε₂ of the transitions between bands is already over 1 at 0.3 eV, the lowest energy that is looked at, so no onset is given. A clear window, in which it stays under 1 just above the plasmon, is looked for only where the plasmon lies under 5 eV.", "At 633 nm, depending on the polarisation, it reflects 58% along a, 57% along b and 61% along c, a contrast of 4 points.", "The absorption of a small sphere of it in water has no strong, clear peak between 0.5 and 5 eV, but rises to 72 μm² per μm³ by 5 eV. The sphere's plasmon needs ε₁ near −3.5 and a small ε₂.", "From 2.92 eV to 3.75 eV, ε₁ is negative for one polarisation and positive for another, and that is the widest of several such stretches. But to count as hyperbolic it has to be larger in size than ε₂ in both, and no such range is 0.05 eV wide. Within that stretch it comes nearest at 3.40 eV, where ε is −2.4 + 8.2i along a, −1.1 + 8.9i along b and 1.1 + 12i along c."]}, "run_times": {"this_property": ["r²SCAN single point with independent-particle optics (12 atoms, 280 k-points, 140-point k-mesh for the optics, 167 bands, k·p interpolation between the k-points): 2.9 min on 4 vCPUs (Intel Xeon)."]}}